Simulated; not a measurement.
{"formula": "Zr2TcPd", "space_group": "Fm-3m", "property": "relaxed structure and formation energy", "method": {"name": "r²SCAN", "program": "dft", "known_error": "On alloys and other crystals with few anions or none in our tests, it missed measured formation enthalpies by 0.05 eV per atom and volumes by 1.5% on average. Its competing phases and elements may have used any of our builds. Put on one zero, their energies agreed within 0.13 meV per atom in nine of ten, but about one magnetic run in fifty ended in another state."}, "notes": ["A learned potential took the relaxation's first steps, and DFT finished it. No distortion of lower symmetry was looked for, except any that an order of spins or orbitals brings, so the crystal may be unstable against one.", "The hull is built from a list of measured and predicted phases of these elements, in the same method. Most of those were relaxed by a learned potential and then loosely by DFT, which in a few left the potential's cell as it was.", "In our tests the cohesive energies of 22 transition metals missed by 0.4 eV per atom on average, and a compound carries its elements' errors in proportion.", "The density takes Tc's mass number as 98.", "The states at the Fermi level are averaged over about 0.1 eV.", "The relaxed crystal is itself among the listed phases, one from the Materials Project.", "Technetium has no stable isotope, so this crystal is radioactive."], "caution": "Some of these results are doubtful; see the notes after them.", "structure": {"cell": {"a": 6.608}, "sites": [["Zr", "8c", 0.25, 0.25, 0.25], ["Tc", "4a", 0, 0, 0], ["Pd", "4b", 0.5, 0.5, 0.5]], "relaxed_in": "r²SCAN", "before_relaxation": {"source": "a calculated one from the Materials Project", "space_group": "Fm-3m", "cell": {"a": 6.609}, "sites": [["Zr", "8c", 0.25, 0.25, 0.25], ["Tc", "4a", 0, 0, 0], ["Pd", "4b", 0.5, 0.5, 0.5]]}}, "values": {"formation_energy_eV_per_atom": -0.55, "energy_above_hull_meV_per_atom": 65, "cohesive_energy_eV_per_atom": 5.99, "band_gap_eV": 0.0, "states_at_fermi_level_per_eV_per_atom": 0.74, "unenhanced_sommerfeld_coefficient_mJ_per_K2_per_mol_of_atoms": 1.74, "density_g_per_cm3": 8.9, "volume_Å3_per_atom": 18.03, "magnetic_order": "none", "dimensions_of_bonding": 3, "is_polar": false, "nearest_neighbours_Å": {"Zr–Pd": 2.86, "Zr–Tc": 2.86}, "neighbours": {"Zr": "4 Tc at 2.86 Å, 4 Pd at 2.86 Å and 6 Zr at 3.30 Å", "Tc": "8 Zr at 2.86 Å and 6 Pd at 3.30 Å", "Pd": "8 Zr at 2.86 Å and 6 Tc at 3.30 Å"}, "lowest_mixture_of_other_formulas": [{"formula": "Zr3Tc2Pd", "space_group": "P4/mmm", "share_of_atoms": 0.75, "formation_energy_eV_per_atom": -0.579, "structure_is_from": "OQMD"}, {"formula": "ZrPd", "space_group": "Cmcm", "share_of_atoms": 0.25, "formation_energy_eV_per_atom": -0.68, "structure_is_from": "the Materials Project"}], "energy_above_that_mixture_meV_per_atom": 54}, "notes_on_the_results": {"notes": ["The formation energy is relative to ω-Zr (lower in r²SCAN than its usual form), hcp Tc and fcc Pd (ferromagnetic in r²SCAN, unlike the real metal; the moments lower that metal by about 10 meV per Pd atom).", "The crystal lies 65 meV per atom above another structure of this formula, one from OQMD in space group P4/mmm. That structure has a formation energy of −0.616 eV per atom and 18.1 Å³ per atom, and is listed with 4 atoms in its primitive cell. On its own mesh of k-points, that structure's gap is zero in r²SCAN.", "No lower state came from starting with parallel or opposed spins."]}, "run_times": {"relaxation_and_ground_state": ["The learned potential PET-MAD, first guess at the structure, which DFT may not use (4 atoms): 16 s on 4 vCPUs (AMD EPYC).", "r²SCAN single point, 8 runs: from 2 s (4 atoms, 5×5×5 k-mesh, spin-polarised) to 7 s (8 atoms, 256 k-points, spin-polarised, light settings) on 4 vCPUs (AMD EPYC), summing to 29 s.", "r²SCAN relaxation, 2 runs (4 atoms, 4 steps): 3 s (8×8×8 k-mesh) and 6 s (14×14×14 k-mesh) on 4 vCPUs (AMD EPYC).", "r²SCAN single point with band energies (4 atoms, 9×9×9 k-mesh, bands at 108 k-points): 4 s on 4 vCPUs (AMD EPYC).", "Together these used 3.9 vCPU-minutes."]}}